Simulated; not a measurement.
{"formula": "Ir2PdAl8", "space_group": "Immm", "property": "plasma frequency and Fermi velocity", "method": {"name": "r²SCAN", "program": "The DFT code and BoltzTraP2 26.3.1", "known_error": "In our tests on 28 metals, its plasma frequencies missed the measured ones by 13% in the median and were mostly too high, most of all in the magnets Fe and FeSn, at 1.7 and 2.6 times the measured."}, "notes": ["BoltzTraP2 interpolated the bands from 1513 irreducible k-points. The sums over the Fermi surface are at 300 K, without spin–orbit coupling. The plasma frequency is Drude's, unscreened. All electrons are taken to have one mean free path λ, which isn't calculated. Correlations that make electrons heavier are left out."], "values": {"plasma_frequency_eV": 4.05, "rms_fermi_velocity_1e5_m_per_s": 6.39, "resistivity_times_mean_free_path_1e-16_ohm_m2": 21.4, "lowest_plasma_frequency_eV": 3.48, "highest_plasma_frequency_eV": 4.75, "resistivity_times_mean_free_path_along_best_axis_1e-16_ohm_m2": 16.7, "resistivity_times_mean_free_path_along_worst_axis_1e-16_ohm_m2": 28.4}, "structure": {"cell": {"a": 4.016, "b": 7.141, "c": 11.57}, "sites": [["Ir", "4i", 0, 0, 0.3105], ["Pd", "2a", 0, 0, 0], ["Al", "4h", 0, 0.1919, 0.5], ["Al", "4j", 0.5, 0, 0.1521], ["Al", "8l", 0, 0.2764, 0.1613]], "relaxed_in": "r²SCAN", "starting_structure": "a calculated one from the Alexandria database"}, "ground_state": {"method": "r²SCAN", "program": "dft", "energy_above_hull_meV_per_atom": 107, "magnetic_order": "none"}, "notes_on_the_results": {"notes": ["The plasma frequency is 4.75 eV along a, 3.80 along b and 3.48 along c, with a root mean square of 4.05. On their own k-mesh, these sums have 0.23 states per eV and atom at the Fermi level.", "The resistivity times λ is 16.7 × 10⁻¹⁶ Ω m² along a, 22.2 along b and 28.4 along c, with a harmonic mean of 21.4."]}, "run_times": {"this_property": ["r²SCAN single point with band energies, 7 runs (11 atoms, 300 k-points): from 12 s (bands at 221 k-points) to 28 s (bands at 1,513 k-points) on 16 vCPUs (Intel Xeon), summing to 2.0 min.", "BoltzTraP2, band interpolation and Boltzmann transport, 4 runs (11 atoms, 5 bands): from 4 s (93 irreducible k-points) to 17 s (1,513 irreducible k-points) on 4 vCPUs (AMD EPYC), summing to 35 s.", "Together these used 34 vCPU-minutes."]}}